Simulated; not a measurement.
{"formula": "TaRuRhPt", "space_group": "Pmmm", "property": "Mössbauer parameters", "of": {"nucleus": "99Ru"}, "method": {"name": "r²SCAN", "program": "dft", "known_error": "In our tests its isomer shifts missed 11 measured ones by 0.06 mm/s on average, of a range of 1.9."}, "notes": ["The parameters are for atoms at rest. Velocities are for the γ ray of 89.4 keV. The coupling is eQVzz, for the excited level's tabulated quadrupole moment Q of +231 mb (Stone, IAEA, INDC(NDS)-0833, 2021).", "The isomer shift is against Ru metal, from the density at the nucleus by a straight line that is fitted to the measured shifts of 11 sites. Four of those are complex ions, which we calculated in salts of our own choice. We haven't compared this nucleus's calculated couplings with measured ones.", "Spin–orbit coupling is left out, which can move the gradients at and beside Ta and Pt. In our tests it moved some heavy elements' by next to nothing, and Bi's in Bi₂Se₃ by over half."], "values": {"sites": {"Ru": {"isomer_shift_mm_per_s": -0.16, "quadrupole_coupling_mm_per_s": -0.26, "Vzz_1e21_V_per_m2": -3.4, "asymmetry": 0.04, "Vzz_axis": "along c"}}}, "structure": {"cell": {"a": 3.814, "b": 3.881, "c": 3.983}, "sites": [["Ta", "1a", 0, 0, 0], ["Ru", "1f", 0.5, 0.5, 0], ["Rh", "1d", 0.5, 0, 0.5], ["Pt", "1g", 0, 0.5, 0.5]], "relaxed_in": "r²SCAN", "starting_structure": "a calculated one from the Alexandria database"}, "ground_state": {"method": "r²SCAN", "program": "dft", "energy_above_hull_meV_per_atom": 0, "magnetic_order": "none"}, "notes_on_the_results": {"notes": ["By Löwdin's projections, Ru's d orbitals hold 7.35 electrons, and dxy + dx²−y² − (dxz + dyz)/2 − dz² is +0.05, with z along the axis of Vzz. These counts move charge from anions to cations, so they compare only between sites with like neighbours, and to about 0.03 electron. A positive imbalance makes Vzz more positive, but uneven p orbitals, which aren't counted, often outweigh it."]}, "run_times": {"this_property": ["r²SCAN single point with electric field gradients, 2 runs (4 atoms): 15 s (6,656 k-points) and 26 s (16,758 k-points) on 16 vCPUs (AMD EPYC).", "r²SCAN single point (4 atoms, 3,456 k-points): 33 s on 4 vCPUs (AMD EPYC).", "Together these used 13 vCPU-minutes."]}}